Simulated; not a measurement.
{"formula": "IrSbS", "space_group": "P2_13", "property": "surface energy and band edges", "of": {"face": "(1 1 0)", "termination": "S, with Ir at 1.04 Å beneath it as cut"}, "method": {"name": "r²SCAN on a slab, with HSE06 for the band edges that are marked so", "program": "dft", "known_error": "In our tests on ten faces, ionisation energies were on average 0.4 eV off in HSE06 and 0.8 in r²SCAN, and up to 1.1 and 1.7 too low (MgO), and seven faces' affinities 0.3 and 0.4 eV off on average, and up to 0.9 and 1.2; the surface energy is untested."}, "notes": ["The band edges are the crystal's own, and leave out the face's states in the gap.", "The cut isn't flat, but goes round some atoms.", "The cut breaks 7.7 Ir–S (2.47 Å), 3.8 Ir–Sb (2.59 Å) and 3.8 Sb–S (2.51 Å) bonds per nm², for the two new faces together.", "The slab is bare and stoichiometric. A learned potential (PET-OMat) chose its cut and starting positions, from which r²SCAN relaxed it, with its middle held. A reconstruction may have been missed.", "The remaining notes are on the crystal's structure and ground state.", "The gap in r²SCAN is typically 20 to 30% too narrow, by our tests.", "With spin–orbit coupling a gap in r²SCAN is usually too narrow, so it needn't be nearer the real one than the gap without."], "caution": "Some of these results are doubtful; see the notes after them.", "structure": {"cell": {"a": 6.073}, "sites": [["Ir", "4a", 0.0119, 0.0119, 0.0119], ["Sb", "4a", 0.3779, 0.3779, 0.3779], ["S", "4a", 0.6164, 0.6164, 0.6164]], "relaxed_in": "r²SCAN", "starting_structure": "a calculated one from the Materials Project", "slab": {"atoms": 60, "thickness_A": 21.5, "surface_cell": {"a": 6.07, "b": 8.59, "gamma": 90.0}}}, "values": {"surface_energy_J_per_m2": 1.56, "ionisation_energy_eV": 5.54, "electron_affinity_eV": 3.82, "ionisation_energy_hse06_eV": 5.74, "electron_affinity_hse06_eV": 3.53, "gap_at_face_eV": 0.28, "filled_surface_states_above_valence_top_eV": 0.35, "empty_surface_states_below_conduction_bottom_eV": 1.09, "tensile_surface_stress_averaged_over_directions_N_per_m": 1.0, "outer_atoms_move_out_from_slab_middle_A": {"S": -0.24}}, "ground_state": {"method": "r²SCAN", "program": "dft", "energy_above_hull_meV_per_atom": 0, "magnetic_order": "none"}, "notes_on_the_results": {"notes": ["The band edges in HSE06 rest on its gap for the crystal, of 2.21 eV. In our tests on eight semiconductors of Ru or Ir, HSE06's gaps were 0.3 eV wider than measured on average, and r²SCAN's were the nearer in six.", "The final run, on a finer mesh than the relaxation's, leaves forces of up to 0.09 eV/Å, so the moves are rough.", "The values leave out spin–orbit coupling, which takes the crystal's gap from 1.72 to 1.59 eV, and can move both band edges.", "Another cut of this face gives 1.62 J/m²."]}, "run_times": {"this_property": ["The learned potential PET-OMat, first guess at the structure, which DFT may not use (12 atoms): 8 s on 4 vCPUs (AMD EPYC).", "The learned potential PET-OMat, screening and relaxations of candidate slabs, 3 runs (at most 128 atoms): from 86 s (1 face) to 4.8 min (8 faces) on 16 vCPUs (AMD EPYC), summing to 8.2 min.", "r²SCAN relaxation in a fixed cell, 10 runs (cell with vacuum): from 15 s (24 atoms, 9 k-points, 5 steps) to 2.4 min (60 atoms, 30 k-points, 5 steps) on 16 vCPUs (AMD EPYC), summing to 11 min.", "r²SCAN single point, 18 runs: from 18 s (36 atoms, 12 k-points, cell with vacuum) to 9.1 min (120 atoms, 28 k-points, cell with vacuum) on 16 vCPUs (AMD EPYC), summing to 38 min.", "r²SCAN single point, 7 runs: from 15 s (12 atoms, 150 k-points) to 44 s (36 atoms, 6 k-points, cell with vacuum) on 4 vCPUs (AMD EPYC), summing to 3.5 min.", "r²SCAN single point with band energies, 3 runs (bands at 16 k-points, cell with vacuum): from 46 s (36 atoms, 25 k-points) to 3.3 min (60 atoms, 63 k-points) on 16 vCPUs (AMD EPYC), summing to 6.2 min.", "r²SCAN single point with band energies, 2 runs (12 atoms, bands at 1 k-point): 7 s (54 k-points) and 7 s (32 k-points) on 4 vCPUs (AMD EPYC).", "HSE06 single point with band energies (12 atoms, 54 k-points, bands at 4 k-points): 53 s on 16 vCPUs (AMD EPYC).", "HSE06 single point, 4 runs (cell with vacuum): from 6.0 min (24 atoms, 9 k-points) to 43 min (36 atoms, 12 k-points) on 16 vCPUs (AMD EPYC), summing to 74 min.", "Together these used 37 vCPU-hours.", "These runs were for 6 cuts of its faces together."]}}